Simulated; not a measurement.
{"formula": "K4Y3MnTe8", "space_group": "R-3m", "property": "Bader charges", "method": {"name": "r²SCAN+rVV10, with Bader's analysis of the density", "program": "our DFT code", "known_error": "In our tests on over 100 crystals, our DFT code's and VASP's mean charges of an element differed by 0.01 e in the median, and by about 0.3 e at most, in perchlorates, where our DFT code's match a calculation with all the electrons."}, "notes": ["Sites are numbered by element in the order of the structure's list, and are given only where an element's atoms differ by 0.05 e or more.", "A Bader charge is not an oxidation state: in a salt it's usually smaller, and in an alloy it also counts how the atoms share the space.", "Our own script averages the atoms' charges, and gives any maximum of the density on a bond between two like atoms of a non-metal or metalloid to those atoms.", "Electrons between the atoms, as in an electride, count as an atom's unless the density has a maximum there.", "The values leave out spin–orbit coupling.", "The remaining notes are on the crystal's structure and ground state.", "r²SCAN+rVV10 can give a metal moments that are too large, or that the real one lacks, and can choose the wrong order."], "caution": "The crystal's structure or ground state is in some doubt; see the notes after the results.", "values": {"mean_charges_e": {"K": 0.79, "Y": 1.88, "Mn": 1.05, "Te": -1.23}, "charges_of_unlike_sites_e": {"Te1": -1.33, "Te2": -1.19}, "mean_basin_volumes_Å3": {"K": 22.3, "Y": 16.4, "Mn": 14.5, "Te": 48.9}}, "structure": {"cell": {"a": 8.802, "c": 24.321}, "sites": [["K", "3a", 0, 0, 0], ["K", "9e", 0.5, 0, 0], ["Y", "9d", 0.5, 0, 0.5], ["Mn", "3b", 0, 0, 0.5], ["Te", "6c", 0, 0, 0.2381], ["Te", "18h", 0.1594, 0.8406, 0.568]], "relaxed_in": "r²SCAN+rVV10", "starting_structure": "a calculated one from the Alexandria database"}, "ground_state": {"method": "r²SCAN+rVV10", "program": "our DFT code", "energy_above_hull_meV_per_atom": 53, "magnetic_order": "ferromagnetic", "kind_of_order_is_decided_in_this_method": false}, "notes_on_the_results": {"notes": ["The remaining notes are on the crystal's structure and ground state.", "The magnetic order is undecided, since the lowest states are too close to rank with confidence.", "The Mn ions lie on a symmetry axis and, by a rough count from the net moment, may have their d level partly filled. Uniform strains that split it led to no clearly lower state, but no run started from a Jahn–Teller distortion that alternates from ion to ion. So r²SCAN+rVV10 could have missed a gap that needs such a distortion, or an order of the orbitals or charges.", "The ground state's Fermi level lies about 0.2 eV below a gap of about 1.3 eV, with 1 hole between them for every 16 atoms.", "Spin–orbit coupling takes the ground state's density of states at the Fermi level from 0.23 to 0.30 per eV per atom."]}, "run_times": {"this_property": ["Our DFT code, r²SCAN+rVV10 single point with Bader charges (16 atoms, 8×8×8 k-mesh, spin-polarised): 2.0 min on 16 vCPUs (Intel Xeon)."]}}